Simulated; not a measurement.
{"material": "amorphous Ta₇₂Mg₂₈ oxide", "family": "amorphous high-κ oxides", "design": {"base": "Ta", "second": "Mg", "second_percent": 28, "third": null, "third_percent": 0, "fourth": null, "fourth_percent": 0, "nitrogen": 0}, "nominal_atomic_percent": {"Mg": 9.09, "O": 67.53, "Ta": 23.38}, "method": "One cell of this glass, which learned potentials quenched from the melt and DFT then relaxed. One cell's values scatter about the glass's. Springs kept the hot anions from pairing. So fast a quench leaves more disorder than a real glass has, and the composition may really crystallise or unmix. VASP then calculated the cells in r²SCAN+rVV10 at one k-point, without spin. A cell counts as relaxed if no force is over 0.15 eV/Å. A learned potential proposes how the ions follow a strain or a field, and directions in which it slides are pinned. That can leave one cell's modulus a fifth too high. The moduli are Voigt's averages, an upper bound. Neighbours are counted within 1.32 times the cation's usual distance to its three nearest anions, and their means are over the cations. The mean bond length averages each kind of bond's median. The formation energy is from the elements' crystals and molecules, whose runs had their own cutoff and k-meshes, with no correction. The electrons' responses are plain r²SCAN's. The spectrum is of independent electrons on a finer mesh, with the empty bands raised by HSE06's shift. Tauc's line is fitted where α is 30,000 to 200,000 per cm, and no gap is given where it ends well below the cells' lowest transitions. The index is at 633 nm, from ε∞ in a finite field, with that spectrum's dispersion.", "check_against_measurements": {"summary": "Against measurements on dense films and bulk glasses of oxides and oxynitrides, this method's mean error, and its root-mean-square error in a change, were: density 1% low and 5% (45 cases); Young's modulus 18% low and 21% (29 cases); index 1% high and 3% (34 cases); dielectric constant κ 3% low and 37% (76 cases); Tauc gap 13% low and 23% (31 cases, and 1 with no value). Over amorphous materials of all sorts, they were 1% high and 2% for 50 bond lengths, and 1% high and 13% for 53 coordination numbers. No formation energy or thermal conductivity was compared.", "properties": {"density": {"bar": "met", "least_change_taken_as_resolved": "12%"}, "Young's modulus": {"bar": "missed, with an error in a change of 21% (23% among films), against a bar of 11% and 64% for predicting no change", "least_change_taken_as_resolved": "26%"}, "refractive index": {"bar": "missed, with an error in a change of 4.1% among films, against a bar of 3.5% and 19% for predicting no change", "least_change_taken_as_resolved": "7%"}, "dielectric constant κ": {"bar": "missed, with an error in a change of 37% (45% among films), against a bar of 15% and 90% for predicting no change", "least_change_taken_as_resolved": "57%"}, "Tauc gap": {"bar": "missed, with an error in a change of 23%, against a bar of 9% and 39% for predicting no change", "least_change_taken_as_resolved": "26%"}, "mean bond length": {"bar": "missed, with an error in a change of 2.7% among films, against a bar of 2% and 22% for predicting no change", "least_change_taken_as_resolved": "4%"}, "mean coordination number": {"bar": "missed, with an error in a change of 13% (15% among films), against a bar of 10% and 69% for predicting no change", "least_change_taken_as_resolved": "17%"}}}, "atoms_in_the_cell": {"Mg": 9, "O": 69, "Ta": 24}, "density_g_per_cm3": 7.091, "youngs_modulus_gpa": 88.97, "mean_coordination": 5.606, "mean_bond_length_angstrom": 1.991, "formation_energy_ev_per_atom": -3.034, "bulk_modulus_gpa": 83.143, "shear_modulus_gpa": 33.659, "failures": [], "structure_from_the_learned_potential": {"cubic_cell_side_angstrom": 11.042, "positions_angstrom": {"Mg": [[0.515, 4.955, 0.216], [3.463, 4.238, 1.582], [1.125, 8.461, 5.206], [9.961, 2.987, 1.862], [8.652, 7.78, 6.365], [4.345, 8.17, 5.954], [7.783, 3.687, 9.261], [2.765, 4.947, 6.465], [0.432, 2.972, 4.54]], "O": [[2.251, 8.441, 8.839], [3.667, 5.277, 8.326], [3.251, 2.737, 0.239], [8.301, 1.791, 8.968], [10.226, 6.921, 7.502], [2.89, 10.472, 3.644], [8.154, 8.134, 8.351], [2.095, 4.902, 10.134], [2.066, 2.711, 9.045], [6.382, 6.118, 4.114], [8.17, 3.43, 2.888], [2.182, 7.797, 3.482], [1.93, 1.566, 4.445], [0.471, 2.987, 0.599], [6.681, 3.914, 7.685], [3.065, 4.842, 3.551], [9.387, 7.736, 0.066], [8.904, 5.878, 3.456], [8.875, 10.406, 5.762], [10.083, 1.593, 6.9], [4.797, 9.741, 9.647], [6.351, 9.44, 2.038], [2.776, 9.39, 6.034], [1.681, 0.965, 7.052], [8.528, 5.483, 9.453], [0.342, 10.366, 4.773], [10.204, 8.088, 5.062], [5.269, 4.034, 2.499], [10.504, 4.076, 8.042], [9.407, 10.552, 8.569], [5.516, 8.15, 7.432], [8.706, 1.465, 0.841], [4.031, 6.278, 5.504], [0.778, 5.994, 5.071], [3.657, 7.271, 10.486], [5.04, 8.662, 4.134], [10.945, 6.999, 2.08], [7.032, 3.603, 0.072], [4.651, 2.608, 8.451], [3.695, 9.544, 1.128], [7.094, 6.567, 1.547], [1.504, 8.617, 0.361], [9.786, 3.851, 5.249], [4.717, 4.883, 10.94], [8.447, 10.911, 3.06], [11.0, 1.527, 9.572], [7.644, 8.484, 4.732], [7.118, 1.602, 6.343], [1.6, 0.67, 1.433], [1.15, 3.638, 6.32], [4.4, 0.961, 6.128], [10.687, 1.671, 3.198], [4.729, 7.231, 2.082], [7.738, 10.413, 10.766], [6.357, 7.578, 10.234], [8.704, 8.361, 2.552], [10.45, 10.335, 0.01], [2.31, 0.056, 10.026], [6.451, 3.795, 5.012], [8.61, 5.776, 6.127], [2.044, 5.595, 1.416], [6.102, 1.271, 1.757], [6.906, 10.543, 7.899], [0.303, 4.292, 3.043], [9.635, 4.882, 0.88], [4.194, 3.712, 5.795], [0.289, 6.58, 9.869], [1.436, 6.019, 7.446], [10.917, 9.767, 2.573]], "Ta": [[2.79, 0.255, 5.719], [6.719, 3.073, 1.746], [8.166, 4.657, 4.678], [9.497, 9.537, 4.142], [10.702, 5.26, 6.544], [7.406, 10.951, 1.533], [4.796, 4.964, 4.423], [5.669, 2.746, 6.756], [0.499, 2.352, 7.766], [3.656, 3.793, 9.531], [9.42, 6.984, 9.24], [2.09, 6.535, 9.111], [9.246, 0.584, 10.123], [3.058, 9.442, 10.296], [10.862, 8.799, 0.937], [1.29, 5.838, 3.101], [6.731, 7.895, 3.196], [9.028, 6.423, 1.66], [0.962, 0.398, 3.215], [6.348, 8.987, 8.768], [3.606, 8.881, 2.866], [1.615, 1.739, 10.875], [8.436, 0.497, 7.187], [5.205, 6.671, 0.303]]}}, "structure_relaxed_by_dft": {"cubic_cell_side_angstrom": 10.988, "positions_angstrom": {"Mg": [[0.51, 4.909, 0.168], [3.479, 4.188, 1.559], [1.135, 8.377, 5.204], [9.933, 3.015, 1.898], [8.639, 7.76, 6.338], [4.319, 8.059, 5.95], [7.709, 3.738, 9.17], [2.735, 4.906, 6.389], [0.438, 2.961, 4.514]], "O": [[2.266, 8.385, 8.717], [3.667, 5.248, 8.255], [3.258, 2.704, 0.218], [8.239, 1.848, 8.936], [10.201, 6.936, 7.426], [2.921, 10.418, 3.659], [8.137, 8.151, 8.299], [2.098, 4.845, 10.06], [2.083, 2.662, 8.981], [6.367, 6.057, 4.105], [8.147, 3.484, 2.873], [2.177, 7.754, 3.457], [1.958, 1.564, 4.457], [0.454, 2.955, 0.603], [6.632, 3.93, 7.583], [3.029, 4.756, 3.5], [9.331, 7.75, 0.042], [8.842, 5.922, 3.434], [8.879, 10.271, 5.84], [10.039, 1.573, 6.852], [4.763, 9.724, 9.591], [6.208, 9.368, 2.075], [2.772, 9.288, 6.01], [1.679, 0.916, 7.046], [8.473, 5.505, 9.368], [0.37, 10.33, 4.817], [10.177, 8.004, 4.973], [5.303, 3.97, 2.459], [10.454, 4.062, 8.003], [9.355, 10.537, 8.638], [5.512, 8.083, 7.397], [8.489, 1.594, 0.92], [4.005, 6.204, 5.44], [0.82, 5.927, 5.028], [3.621, 7.245, 10.448], [5.048, 8.565, 4.167], [10.891, 6.991, 2.045], [6.936, 3.629, 0.003], [4.678, 2.551, 8.416], [3.596, 9.443, 1.115], [7.04, 6.556, 1.529], [1.371, 8.622, 0.233], [9.744, 3.845, 5.202], [4.68, 4.867, 10.874], [8.387, 10.861, 3.109], [10.93, 1.54, 9.528], [7.648, 8.432, 4.718], [7.142, 1.599, 6.258], [1.676, 0.689, 1.457], [1.148, 3.594, 6.283], [4.416, 0.919, 6.107], [10.657, 1.649, 3.185], [4.666, 7.14, 2.107], [7.662, 10.408, 10.763], [6.326, 7.579, 10.2], [8.67, 8.387, 2.478], [10.332, 10.481, 0.227], [2.235, 0.034, 9.96], [6.408, 3.731, 4.949], [8.587, 5.759, 6.094], [2.038, 5.539, 1.379], [5.993, 1.227, 1.793], [6.85, 10.552, 7.899], [0.258, 4.275, 3.006], [9.588, 4.872, 0.84], [4.154, 3.644, 5.749], [0.295, 6.518, 9.793], [1.426, 5.974, 7.381], [10.946, 9.701, 2.64]], "Ta": [[2.794, 0.21, 5.712], [6.766, 2.986, 1.664], [8.105, 4.644, 4.63], [9.503, 9.526, 4.157], [10.634, 5.23, 6.5], [7.296, 10.859, 1.599], [4.767, 4.873, 4.357], [5.643, 2.7, 6.691], [0.516, 2.327, 7.731], [3.668, 3.755, 9.469], [9.407, 6.985, 9.173], [2.109, 6.482, 9.037], [9.146, 0.662, 10.133], [3.023, 9.37, 10.209], [10.741, 8.826, 0.959], [1.272, 5.816, 3.051], [6.709, 7.831, 3.224], [8.98, 6.41, 1.63], [1.016, 0.401, 3.214], [6.324, 8.956, 8.728], [3.628, 8.813, 2.864], [1.613, 1.716, 10.814], [8.403, 0.507, 7.182], [5.191, 6.635, 0.32]]}}, "run_times": ["melt and quench on the learned potential PET-MAD-S 1.6 (with VASP's single points, to correct its pressure), 6 runs (102 to 104 atoms): 7,402 to 7,946 s each on 4 vCPUs (AMD EPYC).", "r²SCAN+rVV10 relaxation in VASP, 6 runs (102 to 104 atoms): 411 to 903 s each on 16 vCPUs (AMD EPYC, Intel Xeon).", "r²SCAN response to a field in VASP, 4 runs (102 to 104 atoms): 1,175 to 3,326 s each on 16 vCPUs (AMD EPYC, Intel Xeon).", "r²SCAN+rVV10 force constants in VASP, 4 runs (102 to 104 atoms): 672 to 995 s each on 16 vCPUs (AMD EPYC).", "r²SCAN+rVV10 elastic constants in VASP, 6 runs (102 to 104 atoms): 955 to 1,471 s each on 16 vCPUs (AMD EPYC, Intel Xeon).", "HSE06 levels in VASP, 4 runs (102 to 104 atoms): 245 to 335 s each on 16 vCPUs (AMD EPYC).", "r²SCAN optical spectrum in VASP, 4 runs (102 to 104 atoms): 562 to 1,541 s each on 16 vCPUs (AMD EPYC, Intel Xeon)."]}